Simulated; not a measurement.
{"series": "Permittivity and gap: perovskite ATiO₃ with 1 Nb for Ti and 1 N for O in 8 formula units, in the lowest arrangement found, stress-free", "what_changes": "A", "about": "These values are gathered from the members' own records, and the series may have further members that aren't given here. A pair of members is compared in the methods that have both. The methods disagree on it if two put it in opposite orders, each by more than any stated margin, and it's otherwise too close to tell if one is within that margin. Signs are counted likewise. A percentage is null where the mean size is within the margin. Agreement between methods doesn't show that they're right.", "quantities": [{"quantity": "1000 over the mean static permittivity", "methods_and_checks": [{"for": ["Ba"], "about": "DFT in VASP at 0 K, in small ordered cells, from structures that the learned potential PET-MAD proposed. Each functional has its own relaxations. A ferroelectric cell's permittivity is that of one frozen domain. So a dopant or strain that makes it more polar can lower it here, and yet raise it at room temperature, by bringing the Curie point nearer. No such permittivity has a check against measurements. Of the checks against measurements that bear on such cells, r²SCAN+rVV10 passed 2 and missed 3, as the members' records say. It missed the check of changes with doping and alloying. A doped cell is one arrangement in one shape of cell, either of which can decide the sign of a change."}, {"for": ["Ca"], "about": "DFT in VASP at 0 K, in small ordered cells, from structures that the learned potential PET-MAD proposed. Each functional has its own relaxations. A ferroelectric cell's permittivity is that of one frozen domain. So a dopant or strain that makes it more polar can lower it here, and yet raise it at room temperature, by bringing the Curie point nearer. No such permittivity has a check against measurements. Of the checks against measurements that bear on such cells, r²SCAN+rVV10 passed 2 and missed 3, as the members' records say. It missed the check of changes with doping and alloying. A doped cell is one arrangement in one shape of cell, either of which can decide the sign of a change. Undoped CaTiO₃'s permittivity in r²SCAN+rVV10 is about 290 to 590 along its axes, against a measured 170 at room temperature (quoted by Železný and others)."}, {"for": ["Sr"], "about": "DFT in VASP at 0 K, in small ordered cells, from structures that the learned potential PET-MAD proposed. Each functional has its own relaxations. A ferroelectric cell's permittivity is that of one frozen domain. So a dopant or strain that makes it more polar can lower it here, and yet raise it at room temperature, by bringing the Curie point nearer. No such permittivity has a check against measurements. Of the checks against measurements that bear on such cells, r²SCAN+rVV10 passed 2 and missed 3, as the members' records say. It missed the check of changes with doping and alloying. A doped cell is one arrangement in one shape of cell, either of which can decide the sign of a change. Undoped SrTiO₃ is slightly ferroelectric here in r²SCAN+rVV10 and PBEsol, but not in the LDA, so a change that undoes this can raise its permittivity. The real crystal isn't polar even when cold, because of its ions' quantum motion, which is left out here."}], "members": [{"member": "Ba", "note": "By formal charges, its ions' shifts give a polarisation in µC/cm² of 25.2 in r²SCAN+rVV10, 24.5 in PBEsol and 20.3 in the LDA. Its own record lists a doubt.", "r²SCAN+rVV10": 19.9, "PBEsol": 17.9, "LDA": 13.7}, {"member": "Ca", "note": "By formal charges, its ions' shifts give a polarisation in µC/cm² of 11.7 in r²SCAN+rVV10, 12.5 in PBEsol and 6.2 in the LDA. Its own record lists a doubt.", "r²SCAN+rVV10": 6.6, "PBEsol": 6.7, "LDA": 5.2}, {"member": "Sr", "note": "By formal charges, its ions' shifts give a polarisation in µC/cm² of 16.3 in r²SCAN+rVV10, 17.6 in PBEsol and 11.8 in the LDA. Its own record lists a doubt.", "r²SCAN+rVV10": 4.3, "PBEsol": 6.2, "LDA": 3.9}], "agreement": {"margin": 0.4, "all methods": {"on_each_member's_sign": {"agree": 3, "disagree": 0}, "on_each_pair's_order": {"agree": 3, "disagree": 0}}, "PBEsol against r²SCAN+rVV10": {"on_each_member's_sign": {"agree": 3, "disagree": 0}, "on_each_pair's_order": {"agree": 3, "disagree": 0}, "mean_difference": 0.0, "mean_absolute_difference_as_percent_of_the_mean_size": 13.0, "mean_absolute_difference_in_changes_between_members_as_percent_of_their_mean_size": 25.0}, "LDA against r²SCAN+rVV10": {"on_each_member's_sign": {"agree": 3, "disagree": 0}, "on_each_pair's_order": {"agree": 3, "disagree": 0}, "mean_difference": -2.67, "mean_absolute_difference_as_percent_of_the_mean_size": 26.0, "mean_absolute_difference_in_changes_between_members_as_percent_of_their_mean_size": 37.2}}}, {"quantity": "the permittivity between fields of ±1 MV/cm along the most polarisable axis", "methods_and_checks": ["DFT in VASP at 0 K, in small ordered cells, from structures that the learned potential PET-MAD proposed. Each functional has its own relaxations. Of the checks against measurements that bear on such cells, r²SCAN+rVV10 passed none and missed 1, as the members' records say. A doped cell is one arrangement in one shape of cell, either of which can decide the sign of a change."], "members": [{"member": "Ba", "note": "The field switches it in every functional. Its own record lists a doubt.", "r²SCAN+rVV10": 231.0, "PBEsol": 237.0, "LDA": 221.0}, {"member": "Ca", "note": "Its own record lists a doubt.", "r²SCAN+rVV10": 146.0, "PBEsol": 155.0, "LDA": 127.0}, {"member": "Sr", "note": "The field switches it in every functional. Its own record lists a doubt.", "r²SCAN+rVV10": 208.0, "PBEsol": 230.0, "LDA": 200.0}], "agreement": {"margin": 6.6, "all methods": {"on_each_member's_sign": {"agree": 3, "disagree": 0}, "on_each_pair's_order": {"agree": 3, "disagree": 0}}, "PBEsol against r²SCAN+rVV10": {"on_each_member's_sign": {"agree": 3, "disagree": 0}, "on_each_pair's_order": {"agree": 3, "disagree": 0}, "mean_difference": 12.3, "mean_absolute_difference_as_percent_of_the_mean_size": 6.3, "mean_absolute_difference_in_changes_between_members_as_percent_of_their_mean_size": 18.8}, "LDA against r²SCAN+rVV10": {"on_each_member's_sign": {"agree": 3, "disagree": 0}, "on_each_pair's_order": {"agree": 3, "disagree": 0}, "mean_difference": -12.3, "mean_absolute_difference_as_percent_of_the_mean_size": 6.3, "mean_absolute_difference_in_changes_between_members_as_percent_of_their_mean_size": 12.9}}}, {"quantity": "the gap, in eV", "methods_and_checks": ["DFT in VASP at 0 K, in small ordered cells, from structures that the learned potential PET-MAD proposed. Each functional has its own relaxations, but for the hybrids and any G₀W₀, which are on the r²SCAN+rVV10 structures. Of the checks against measurements that bear on such cells, HSE06 passed 1 and missed none, as the members' records say. A doped cell is one arrangement in one shape of cell, either of which can decide the sign of a change."], "members": [{"member": "Ba", "note": "Its own record lists a doubt.", "r²SCAN+rVV10": 2.25, "PBEsol": 1.84, "LDA": 1.67, "HSE06": 3.26, "dielectric-dependent hybrid": 3.3}, {"member": "Ca", "note": "Its own record lists a doubt.", "r²SCAN+rVV10": 2.39, "PBEsol": 2.03, "LDA": 1.84, "HSE06": 3.5, "dielectric-dependent hybrid": 3.43}, {"member": "Sr", "note": "Its own record lists a doubt.", "r²SCAN+rVV10": 2.13, "PBEsol": 1.81, "LDA": 1.67, "HSE06": 3.16, "dielectric-dependent hybrid": 3.14}], "agreement": {"margin": 0.02, "all methods": {"on_each_member's_sign": {"agree": 3, "disagree": 0}, "on_each_pair's_order": {"agree": 2, "disagree": 0, "too_close_to_tell": 1}}, "PBEsol against r²SCAN+rVV10": {"on_each_member's_sign": {"agree": 3, "disagree": 0}, "on_each_pair's_order": {"agree": 3, "disagree": 0}, "mean_difference": -0.363, "mean_absolute_difference_as_percent_of_the_mean_size": 16.1, "mean_absolute_difference_in_changes_between_members_as_percent_of_their_mean_size": 34.6}, "LDA against r²SCAN+rVV10": {"on_each_member's_sign": {"agree": 3, "disagree": 0}, "on_each_pair's_order": {"agree": 2, "disagree": 0, "too_close_to_tell": 1}, "mean_difference": -0.53, "mean_absolute_difference_as_percent_of_the_mean_size": 23.5, "mean_absolute_difference_in_changes_between_members_as_percent_of_their_mean_size": 46.2}, "HSE06 against r²SCAN+rVV10": {"on_each_member's_sign": {"agree": 3, "disagree": 0}, "on_each_pair's_order": {"agree": 3, "disagree": 0}, "mean_difference": 1.05, "mean_absolute_difference_as_percent_of_the_mean_size": 46.5, "mean_absolute_difference_in_changes_between_members_as_percent_of_their_mean_size": 38.5}, "dielectric-dependent hybrid against r²SCAN+rVV10": {"on_each_member's_sign": {"agree": 3, "disagree": 0}, "on_each_pair's_order": {"agree": 3, "disagree": 0}, "mean_difference": 1.03, "mean_absolute_difference_as_percent_of_the_mean_size": 45.8, "mean_absolute_difference_in_changes_between_members_as_percent_of_their_mean_size": 15.4}}}]}